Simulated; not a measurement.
{"formula": "Ba2La4Bi3N2", "space_group": "I4/mmm", "property": "orbital make-up of the electronic states", "method": {"name": "r²SCAN+rVV10, with Löwdin's projections of the states", "program": "our DFT code", "known_error": "In our tests on 61 crystals, our DFT code and VASP agreed within 0.05 eV on a centre and 1 point on a share nine times in ten, but another choice of orbitals often changes a share by 10 to 60% of itself, and typically moves a centre by 0.1 eV, or by 0.3 for an early metal's d and 0.7 for a metal's p."}, "notes": ["Our DFT code projects the states on free atoms' orbitals, made orthogonal by Löwdin's method, and our own script averages over energy, so counts and shares are approximate.", "A shell's centre is the mean energy of the middle 80% of its filled states, over all its element's atoms, and its marks are the means around their 10% and 90% points. Its count includes its share of the bonds, so a formally empty shell has one too.", "What a shell has below the lowest energy that is counted, as in the 2s bands of N, O and F, is left out, so its count can be short.", "Energies are from the Fermi level, and states are counted down to −12 eV, or −17 for Ba 5p and Bi 6s. A shell may have gaps between its marks, so its centre is a mean and needn't be a level. Weight in a distant band can pull a mark far out, and the centre too.", "Densities of states are of both spins, and are converged to about 5%, except beside narrow peaks and in dips. Those at the Fermi level are averaged over about 0.1 eV, so beside a steep edge they take in its tail.", "The rest of the states lies in shells that aren't named, such as most elements' outer s, or in no orbital, as between the atoms. Most metals' empty p shells aren't projected on, so their neighbours' counts and shares take in part of that weight.", "The empty d shell of Ba is projected on for the shares, and not for the counts.", "The d shells of Ba and La are wide enough to take in part of the neighbours' states, so their weight in the filled states and at the Fermi level can be too high.", "The f shell of La is empty in the free atom, so its count is mixed in from other states, and its weight in the filled states and at the Fermi level depends much on the projection.", "These states are calculated without spin–orbit coupling, which would split Ba 5p and Bi 6p."], "structure": {"cell": {"a": 5.031, "c": 27.68}, "sites": [["Ba", "4e", 0, 0, 0.3052], ["La", "8g", 0, 0.5, 0.0825], ["Bi", "2a", 0, 0, 0], ["Bi", "4e", 0, 0, 0.1703], ["N", "4e", 0, 0, 0.4046]], "relaxed_in": "r²SCAN+rVV10", "starting_structure": "a calculated one from the Alexandria database"}, "values": {"filled_shells": {"Ba 5p": {"electrons_per_atom": 5.9, "centre_eV": -14.04, "lower_mark_eV": -14.2, "upper_mark_eV": -13.2}, "La 5d": {"electrons_per_atom": 1.8, "centre_eV": -2.44, "lower_mark_eV": -5.3, "upper_mark_eV": -0.7}, "La 4f": {"electrons_per_atom": 0.2, "centre_eV": -1.93, "lower_mark_eV": -3.1, "upper_mark_eV": -1.0}, "Bi 6s": {"electrons_per_atom": 1.7, "centre_eV": -10.59, "lower_mark_eV": -11.0, "upper_mark_eV": -10.4}, "Bi 6p": {"electrons_per_atom": 4.1, "centre_eV": -2.08, "lower_mark_eV": -3.0, "upper_mark_eV": -1.4}, "N 2p": {"electrons_per_atom": 4.0, "centre_eV": -2.43, "lower_mark_eV": -3.4, "upper_mark_eV": -1.5}}, "states_at_the_fermi_level_per_eV_per_atom": 0.29, "mean_states_per_eV_per_atom_in_ranges_from_the_fermi_level": {"−1.5 to 0 eV": 0.25, "−0.3 to 0 eV": 0.25, "0 to 0.3 eV": 0.31, "0 to 1.5 eV": 0.63}, "shares_at_the_fermi_level_percent": {"La 5d": 75, "Bi 6p": 8, "La 4f": 6, "Ba 5d": 6, "N 2p": 2, "the rest": 4}, "states_at_the_fermi_level_per_eV_per_atom_of_its_element": {"Ba 5d": 0.093, "La 5d": 0.6, "La 4f": 0.047, "Bi 6s": 0.002, "Bi 6p": 0.084, "N 2p": 0.033}}, "ground_state": {"method": "r²SCAN+rVV10", "program": "our DFT code", "energy_above_hull_meV_per_atom": 81, "magnetic_order": "none"}, "notes_on_the_results": {"notes": ["Within 1.5 eV of the Fermi level the density of states, per eV and atom and averaged over about 0.1 eV, is highest (1.25) at the upper end of that range. Unaveraged, it is under 0.002, as in a gap or a very light band, from about −0.78 to −0.53 eV."]}, "run_times": {"this_property": ["Our DFT code, r²SCAN+rVV10 single point with density of states, 2 runs (11 atoms, 7×7×7 k-mesh, 13×13×13 k-mesh for the density of states): 46 to 67 s each on 16 vCPUs.", "Of these, the runs added for the analysis of the shells (methods run: r²SCAN+rVV10) used 18 vCPU-minutes.", "Of these, the runs added for the analysis of the Fermi level (methods run: r²SCAN+rVV10) used 12 vCPU-minutes.", "A calculation may also rest on runs that weren't added for it."]}}